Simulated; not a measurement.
{"formula": "CsCoPO4", "space_group": "P2_1/c", "property": "band gap", "method": {"name": "HSE06, without phonons or spin–orbit coupling", "program": "dft", "known_error": "In our tests on 44 magnetic insulators of 3d metals, HSE06 missed the measured gap, mostly an edge of absorption, by 0.7 eV on average, and was usually too wide."}, "notes": ["Excitations within a partly filled d shell can absorb light far below this gap.", "The remaining notes are on the crystal's structure and ground state.", "r²SCAN+U can choose the wrong magnetic order, or give one to a crystal that really has none."], "caution": "The crystal's structure or ground state is in some doubt; see the notes after the results.", "values": {"band_gap_eV": 4.97, "gap_type": "direct", "valence_top_at": "Γ", "conduction_bottom_at": "Γ", "least_direct_gap_eV": 4.97, "sizes_of_the_largest_moments_within_atomic_spheres_μB": {"Co": 2.53}}, "structure": {"cell": {"a": 9.29, "b": 5.476, "c": 18.521, "beta": 90.3}, "sites": [["Cs", "4e", 0.1894, 0.2115, 0.2502], ["Cs", "4e", 0.292, 0.2434, 0.4964], ["Co", "4e", 0.084, 0.747, 0.5884], ["Co", "4e", 0.4102, 0.7077, 0.3325], ["P", "4e", 0.0828, 0.7517, 0.4033], ["P", "4e", 0.407, 0.7092, 0.1541], ["O", "4e", -0.0123, 0.5491, 0.8677], ["O", "4e", 0.0414, 0.503, 0.3692], ["O", "4e", 0.0557, 0.7476, 0.4843], ["O", "4e", 0.2422, 0.6927, 0.8887], ["O", "4e", 0.2913, 0.6988, 0.6008], ["O", "4e", 0.3489, 0.7317, 0.2316], ["O", "4e", 0.4405, 0.0604, 0.6366], ["O", "4e", 0.4559, 0.1349, 0.8555]], "relaxed_in": "r²SCAN+U (U = 2.3 eV on Co)", "starting_structure": "a measured one from the Crystallography Open Database"}, "ground_state": {"method": "r²SCAN+U", "program": "dft", "energy_above_hull_meV_per_atom": 0, "band_gap_eV": 3.87, "magnetic_order": "ferrimagnetic", "kind_of_order_is_decided_in_this_method": false}, "notes_on_the_results": {"notes": ["Both edges belong to the minority spin.", "The remaining notes are on the crystal's structure and ground state.", "The magnetic order is undecided, since the lowest states are too close to rank with confidence.", "The gap depends on the order: in r²SCAN+U and on the same k-points, another state, with opposed spins and no net moment, has a gap that is 0.08 eV wider."]}, "run_times": {"this_property": ["HSE06 single point with band energies (56 atoms, 6 k-points, bands at 8 k-points, spin-polarised): 3.5 min on 32 vCPUs (AMD EPYC)."]}}